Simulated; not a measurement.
{"formula": "Mg14ZnCrO16", "space_group": "Pmmm", "property": "orbital make-up of the electronic states", "method": {"name": "r²SCAN+U (U = 1 eV on Cr), with Löwdin's projections of the states", "program": "our DFT code", "known_error": "In our tests on eleven compounds of Cr to Ni, VASP's U, which acts on other orbitals than our DFT code's, gave the d states 1 to 9 points more of the valence edge, in one made the lowest empty state another band's, and moved the d states' centre up by up to 0.4 eV and the anion's p down by up to 0.6 in the five where those were compared, while another choice of orbitals often changes a share by 10 to 60% of itself."}, "notes": ["Our DFT code projects the states on free atoms' orbitals, made orthogonal by Löwdin's method, and our own script averages over energy, so counts and shares are approximate.", "A shell's centre is the mean energy of the middle 80% of its filled states, over all its element's atoms, and its marks are the means around their 10% and 90% points. Its count includes its share of the bonds, so a formally empty shell has one too.", "What a shell has below the lowest energy that is counted, as in the 2s bands of N, O and F, is left out, so its count can be short.", "In our tests against measurement (in arXiv:1505.05245 and arXiv:2007.11150), r²SCAN put the d states of Zn and Cd 1.6 to 3.2 eV too high.", "Energies are from the valence-band top, and states are counted down to −12 eV, or −17 for Zn 3d. A shell may have gaps between its marks, so its centre is a mean and needn't be a level. Weight in a distant band can pull a mark far out, and the centre too.", "The U lowers the filled states of the shell that it acts on and raises the empty ones, so these figures depend on its size.", "The shares of the highest filled and the lowest empty state are means over any states that are degenerate with them. Those within 0.3 eV can differ, since a flatter band nearby can outweigh that state.", "The rest of the states lies in shells that aren't named, such as most elements' outer s, or in no orbital, as between the atoms. Most metals' empty p shells aren't projected on, so their neighbours' counts and shares take in part of that weight.", "The remaining notes are on the crystal's structure and ground state.", "In our tests on oxides, the gap in r²SCAN with a U missed measured ones by 0.5 eV on average, and was about as often too wide as too narrow.", "r²SCAN+U can choose the wrong magnetic order, or give one to a crystal that really has none.", "With a U, an order of the d orbitals can distort a crystal far more than it really does."], "caution": "The crystal's structure or ground state is in some doubt; see the notes after the results.", "structure": {"cell": {"a": 4.213, "b": 8.375, "c": 8.544}, "sites": [["Mg", "1a", 0, 0, 0], ["Mg", "1g", 0, 0.5, 0.5], ["Mg", "2o", 0.5, 0.2498, 0], ["Mg", "2p", 0.5, 0.2496, 0.5], ["Mg", "2s", 0.5, 0, 0.2499], ["Mg", "2t", 0.5, 0.5, 0.2538], ["Mg", "4u", 0, 0.2507, 0.2522], ["Zn", "1c", 0, 0, 0.5], ["Cr", "1e", 0, 0.5, 0], ["O", "1b", 0.5, 0, 0], ["O", "1d", 0.5, 0, 0.5], ["O", "1f", 0.5, 0.5, 0], ["O", "1h", 0.5, 0.5, 0.5], ["O", "2m", 0, 0.2517, 0], ["O", "2n", 0, 0.249, 0.5], ["O", "2q", 0, 0, 0.2444], ["O", "2r", 0, 0.5, 0.2642], ["O", "4v", 0.5, 0.2498, 0.2497]], "relaxed_in": "r²SCAN+U (U = 1 eV on Cr)", "starting_structure": "a calculated one from the Materials Project"}, "values": {"filled_shells": {"Zn 3d": {"electrons_per_atom": 9.9, "centre_eV": -8.02, "lower_mark_eV": -8.8, "upper_mark_eV": -5.7}, "Cr 3d": {"electrons_per_atom": 4.5, "centre_eV": -2.94, "lower_mark_eV": -7.1, "upper_mark_eV": -0.4}, "O 2p": {"electrons_per_atom": 5.5, "centre_eV": -5.95, "lower_mark_eV": -8.0, "upper_mark_eV": -4.6}}, "shares_within_0.3_eV_of_the_valence_band_top_percent": {"Cr 3d": 71, "O 2p": 23, "the rest": 7}, "shares_within_0.3_eV_of_the_conduction_band_bottom_percent": {"Cr 3d": 76, "O 2p": 13, "the rest": 11}, "shares_of_the_highest_filled_state_percent": {"Cr 3d": 69, "O 2p": 24, "the rest": 7}, "shares_of_the_lowest_empty_state_percent": {"Cr 3d": 70, "O 2p": 10, "the rest": 19}, "other_spins_edge_below_the_valence_band_top_eV": 3.44, "other_spins_edge_above_the_conduction_band_bottom_eV": 0.29, "top_and_bottom_have_opposite_spins": false}, "ground_state": {"method": "r²SCAN+U", "program": "our DFT code", "energy_above_hull_meV_per_atom": 54, "magnetic_order": "ferromagnetic", "kind_of_order_is_decided_in_this_method": false}, "notes_on_the_results": {"notes": ["The remaining notes are on the crystal's structure and ground state.", "The crystal's relaxation began in space group P4/mmm with 32 atoms in the primitive cell, and didn't keep that symmetry.", "The magnetic order is undecided, since the lowest states are too close to rank with confidence.", "The electrons with a U may settle in several states, and this is the lowest that a search found in this cell."]}, "run_times": {"this_property": ["Our DFT code, r²SCAN+U single point with density of states (32 atoms, 112 k-points, 637-point k-mesh for the density of states, spin-polarised): 57 s on 16 vCPUs (AMD EPYC)."]}}